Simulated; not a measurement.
{"formula": "WS2", "space_group": "P6_3/mmc", "property": "electronic permittivity and Born charges", "method": {"name": "HSE06 perturbation theory, with the ions held, on the structure from r²SCAN+rVV10", "program": "dft", "known_error": "In our tests of HSE06 on 19 crystals without moments, the electronic permittivity was typically 2% from the measured one, and at worst 35% too low."}, "notes": ["The indices and the reflectance, at normal incidence, hold well below the gap and above the vibrations, and the polarisability is by Clausius and Mossotti's relation. A single permittivity is a mean over directions, and the single index and the reflectance follow from the mean electronic permittivity. The principal indices are listed lowest first, and the birefringence is their spread.", "Tensors have x along a and y in the plane of a and b, and a Born tensor is that of the atom at its site's listed position, with a row for each direction of the field.", "The structure's stability wasn't tested in HSE06.", "The values leave out spin–orbit coupling.", "The remaining notes are on the crystal's structure and ground state.", "A crystal with this formula and space group has been made, but this one began from another, predicted structure, and needn't have the same arrangement of atoms.", "The gap in r²SCAN+rVV10 is typically 20 to 30% too narrow, by our tests."], "caution": "Some of these results are doubtful; see the notes after them.", "structure": {"cell": {"a": 3.173, "c": 12.623}, "sites": [["W", "2b", 0, 0, 0.25], ["S", "4f", "1/3", "2/3", 0.1263]], "relaxed_in": "r²SCAN+rVV10", "starting_structure": "a calculated one from the Open Quantum Materials Database"}, "values": {"electronic_permittivity": 10.1, "refractive_index": 3.18, "principal_refractive_indices": [2.221, 3.562, 3.562], "birefringence": 1.342, "reflectance_below_the_gap": 0.272, "electronic_polarisability_Å3_per_formula_unit": 9.88, "electronic_permittivity_tensor": [[12.7, 0, 0], [0, 12.7, 0], [0, 0, 4.93]], "born_charges_e": [{"site": "W", "mean": -0.4, "tensor": [[-0.49, 0, 0], [0, -0.49, 0], [0, 0, -0.23]]}, {"site": "S", "mean": 0.2, "tensor": [[0.25, 0, 0], [0, 0.25, 0], [0, 0, 0.12]]}]}, "measured": ["Measured on WS2 (3R, R3m): electronic permittivity 19 (in the basal plane, 298 K, derived from reflectance at 0.83 um).", "Measured on WS2 (3R, R3m): electronic permittivity 6.8 (along c, 77 K, derived from reflectance at 0.83 um, liquid-nitrogen temperature).", "Measured on WS2 (3R, R3m): electronic permittivity 6.8 (along c, from reflectance at 0.83 um, at liquid-nitrogen temperature).", "Measured: refractive index 2.44 (layered, uniaxial, at 1550 nm, along c, spectroscopic ellipsometry).", "Measured: refractive index 3.75 (at 1550 nm, in the basal plane, spectroscopic ellipsometry).", "Measured: size of the birefringence 1.31 (roughly, optically negative, for light of 1,550 nm, by spectroscopic ellipsometry, on exfoliated multilayer flakes)."], "ground_state": {"method": "r²SCAN+rVV10", "program": "dft", "energy_above_hull_meV_per_atom": 6, "magnetic_order": "none"}, "notes_on_the_results": {"notes": ["Where the gap without exact exchange is narrow or closed, as it is here, HSE06's electronic permittivity can be far off.", "The remaining notes are on the crystal's structure and ground state.", "The crystal lies 6 meV per atom above another structure of this formula, a measured one (COD 9012191) in space group P6_3/mmc too but with its atoms arranged differently."]}, "run_times": {"this_property": ["HSE06 single point (6 atoms, 72 k-points): 6 s on 16 vCPUs (AMD EPYC).", "HSE06 DFPT permittivity and Born charges with their ground state (6 atoms, 72 k-points, 128-point k-mesh for the field's response in a reduced basis, 16-point k-mesh for the exact exchange in that response): 6.8 min on 16 vCPUs (AMD EPYC).", "Together these used 1.8 vCPU-hours."]}}